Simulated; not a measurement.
{"defect": "a vacancy of C", "place": "5.8 Å into the 4H-SiC from interface 2, the C face, (000-1), of 4H-SiC under SiO₂", "stack": "SiO₂ on the polar faces of 4H-SiC (model 3)", "series": ["the C vacancy in a stack of SiO₂ on the polar faces of 4H-SiC (model 3), by its depth at interface 2, the C face, (000-1), of 4H-SiC under SiO₂"], "model": "The clean cell has 280 atoms and is 11.1 × 11.1 Å in the plane. It repeats 15 Å of 4H-SiC and 12 Å of amorphous SiO₂, with no vacuum. In the plane the 4H-SiC has r²SCAN's lattice constant (a = 3.078 Å). The film is one small, fully bonded network of about 2.2 g/cm³, which stands in for the glass. Interface 1 has 11 Si–O bonds to the film, with one C adatom on a hollow between three Si (the H3 site). Interface 2 has six C–Si and three C–O bonds to the film. The cell is one of 48 networks that were annealed by switching bonds under a model of springs, with eight H atoms on chosen sorts of site. The learned potential PET-MAD relaxed the lowest, and r²SCAN chose among eight for a low energy, a clean gap, a small field in the channel and a usual density. The cell was aged until 47 anneals and pushes with PET-MAD proposed nothing that r²SCAN put 0.01 eV lower. r²SCAN then relaxed its atoms and its period. A real interface has many local structures, and this is only one.", "method": "Plane-wave PAW DFT in our DFT code, with waves that fade out about a cutoff of 510 eV and end at 561, the one k-point (¼, ¼, ¼) and 0.01 eV of Gaussian smearing. The meta-GGA r²SCAN and the screened hybrid HSE06 each relaxed all the atoms, at a fixed lattice. The learned potential PET-MAD, which knows no charge, relaxed 78 starts near this site and proposed 30 forms. Rough neutral single points, and then the relaxed states' orbitals, suggested which charges could be stable with the Fermi level between about -0.3 and 3.4 eV on HSE06's scale below. No charge past ±4 was tried, nor past ±2 in a cell that differs from the clean one only by an O atom or an added H. r²SCAN relaxed the likeliest forms, and some that were built by rule, with the charge +4, +3, +2, +1, 0, −1, −2, −3 or −4. In each charge that it held, it also relaxed any new form among the lowest two that another learned potential found from those forms and 32 or more distortions. That search had two rounds, whose starts and forms are counted together, repeats included. The second had more and other distortions, and handed up to twice as many forms to r²SCAN. HSE06 relaxed the lowest of them and further starts, with the charge +2, +1, 0, −1 or −2. Each charge's lowest state was then solved again, in every functional, with a free spin and a search for lower electronic states. A charge counts only if it stays at the defect. Its periodic images are removed by this study's own solution of Komsa and Pasquarello's model, with a Gaussian charge and a fitted dipole between layers of calculated permittivity, lined up at the far atoms. As a check, HSE06 relaxed each state again in a cell of twice the area, without that search. A layer's band edges are calculated apart, in the same functional on a k-mesh, and lined up by the potential at its inner atoms. They are the bulk material's, and lack a thin layer's confinement, though a monolayer's are those of the lone sheet. A crystal's have r²SCAN's shift from spin–orbit coupling, which nothing else has, and a glass's lie in the tails of its bands. No energy has vibrations or temperature.", "known_errors": "Against 10 measured levels of dangling bonds at Si and SiC under SiO₂, HSE06 was 0.58 eV off on average (28% of the gap). That failed our check, as it did no better between like cases than predicting no change. On Si its +1/0 levels were on average 0.31 eV too low (28%), and its 0/−1 levels 0.13 eV too high (12%). On SiC those of a C adatom over a second-layer C, which may not be the measured centre, were 2.01 eV too high (62%). On the hollow site, which was tried afterwards, its +1/0 level was 0.43 eV too low (13%), and its 0/−1 level 0.92 eV too high (28%). Against 46 measured levels of main-group defects in bulk crystals, placed in the middle of such stacks' channels, HSE06 gave a value for 43, and was 0.13 eV off on average (7% of the gap). That missed our marks, but beat predicting no change between like cases. Against 24 measured levels of transition metals placed likewise, HSE06 was 0.18 eV off on average (13% of the gap). That passed our check. Against 9 measured levels in insulators, which are less surely assigned, HSE06 gave a value for 7, and was 0.54 eV off on average (8% of the insulator's calculated gap), mostly too low. That missed our marks, but beat predicting no change between like cases. Against 36 measured valence offsets at insulators, HSE06 was 0.73 eV off on average (36% of their size), mostly too low. That missed our marks, but beat predicting no change between like cases. HSE06's isotropic hyperfine couplings were a median of 22% from 9 measured ones. That missed our marks, but beat predicting no change between like cases. This stack's HSE06 barrier for holes from 4H-SiC into amorphous SiO₂, at its (0001) face, is 0.30 eV (11%) under the median of 4 laboratories' measurements, which span 1.1 eV. This stack's HSE06 barrier for electrons from the valence edge of 4H-SiC into amorphous SiO₂, at its (0001) face, is 1.05 eV (18%) under one laboratory's measurement. A 4×4 k-mesh moved r²SCAN's formation energies of seven defects by up to 0.03 eV (about 1%) in a stack on Si that is 12 Å wide, and a Si vacancy's by 0.18 eV (about 5%) in one of 11 Å. The search for forms had one round unless the method says two, and it can miss a lower one, above all in a glass. After one round, a harder search put some charge over 0.1 eV lower in r²SCAN in 18 of 70 random defects, by 0.55 eV on average (19% of those formation energies) and up to 1.3. After two, a third round did so in 8 of 50 others, by 0.47 eV on average (23% of those formation energies) and up to 1.0. A state with fewer than two unpaired electrons had our DFT code's light search for lower electronic states, and its standard one lowered none of 180 such states. In 139 defects, VASP's r²SCAN levels on the same structures differed by 0.02 eV on average (0.8% of the first layer's HSE06 gap).", "conventions": "Edges, levels and orbitals count from each functional's own valence edge of 4H-SiC, where that layer comes nearest to the defect. A formation energy has the Fermi level there, and exchanges atoms with graphite. A solid element has its r²SCAN structure, a dense k-mesh, and no spin unless it's Cr, Mn, Fe, Co or Ni. Atoms keep their numbers in the clean stack. The near atoms' places count from the defect's centre, with z across the layers. Each is at its periodic image nearest that, so a bond may cross the cell's edge. An IAO charge is an atom's charge in our DFT code's intrinsic atomic orbitals. A distortion includes any shift of whole layers against each other, which so small a cell can exaggerate.", "the_site_in_the_clean_stack_in_HSE06": {"atoms": [{"atom": "C67", "bonds_angstrom": ["Si 1.871", "Si 1.872", "Si 1.878", "Si 1.885"], "bond_angles_degrees": [108.0, 108.4, 108.5, 110.2, 110.8, 110.9], "iao_charge": -1.07}], "distances_between_its_neighbours_angstrom": [3.03, 3.04, 3.05, 3.09, 3.09, 3.09]}, "band_edges_eV": {"HSE06": {"4H-SiC": {"valence": 0.0, "conduction": 3.13}, "amorphous SiO₂": {"valence": -2.72, "conduction": 4.75}}, "HISS": {"4H-SiC": {"valence": 0.0, "conduction": 3.67}, "amorphous SiO₂": {"valence": -3.08, "conduction": 5.47}}, "TASK": {"4H-SiC": {"valence": 0.0, "conduction": 2.96}, "amorphous SiO₂": {"valence": -2.53, "conduction": 5.96}}, "r²SCAN": {"4H-SiC": {"valence": 0.0, "conduction": 2.6}, "amorphous SiO₂": {"valence": -2.29, "conduction": 4.07}}, "G₀W₀ from HSE06, in the bulk crystal, on HSE06's scale, with no like correction to the defect's levels": {"known_error": "G₀W₀'s edges aren't shown to be better than the hybrids'. It has no vertex terms or vibrations, its gap of Si is 1.41 eV, or 26% over the 1.12 measured at room temperature, and a start from r²SCAN made seven crystals' gaps 6 to 15% narrower.", "4H-SiC": {"valence": -0.68, "conduction": 3.01}}}, "lowest held charges as the Fermi level rises through the gap of 4H-SiC": {"HSE06": ["+2", "+1", "0", "−2"], "HISS": ["+2", "+1", "0", "−2"], "TASK": ["+2", "+1", "0", "−2"], "r²SCAN": ["+2", "+1", "0", "−1", "−2"]}, "charge_transition_levels": [{"charges": "+2/+1", "eV": {"HSE06": 1.47, "HISS": 1.8, "TASK": 1.27, "r²SCAN": 1.07}, "against 4H-SiC": {"in the gap": ["HSE06", "HISS", "TASK", "r²SCAN"]}, "in_HSE06": {"both_charges_can_be_the_lowest": true, "mass_weighted_distortion_angstrom_root_u": 2.1, "from the edges of 4H-SiC, eV": {"over_valence": 1.47, "under_conduction": 1.66}, "from the edges of amorphous SiO₂, eV": {"over_valence": 4.19, "under_conduction": 3.28}, "at the fixed atoms of charge +2": {"vertical_level_eV": 1.99, "relaxation_energy_eV": 0.52}, "at the fixed atoms of charge +1": {"vertical_level_eV": 0.82, "relaxation_energy_eV": 0.66}, "eV in a cell of twice the area": 1.47}}, {"charges": "+1/0", "eV": {"HSE06": 1.57, "HISS": 1.91, "TASK": 1.36, "r²SCAN": 1.3}, "against 4H-SiC": {"in the gap": ["HSE06", "HISS", "TASK", "r²SCAN"]}, "in_HSE06": {"both_charges_can_be_the_lowest": true, "mass_weighted_distortion_angstrom_root_u": 2.2, "from the edges of 4H-SiC, eV": {"over_valence": 1.57, "under_conduction": 1.56}, "from the edges of amorphous SiO₂, eV": {"over_valence": 4.29, "under_conduction": 3.18}, "at the fixed atoms of charge +1": {"vertical_level_eV": 2.23, "relaxation_energy_eV": 0.66}, "at the fixed atoms of charge 0": {"vertical_level_eV": 0.86, "relaxation_energy_eV": 0.71}, "eV in a cell of twice the area": 1.6}}, {"charges": "0/−1", "eV": {"HSE06": 2.83, "HISS": 3.25, "TASK": 2.58, "r²SCAN": 2.32}, "against 4H-SiC": {"in the gap": ["HSE06", "HISS", "TASK", "r²SCAN"]}, "in_HSE06": {"both_charges_can_be_the_lowest": false, "mass_weighted_distortion_angstrom_root_u": 2.2, "from the edges of 4H-SiC, eV": {"over_valence": 2.83, "under_conduction": 0.31}, "from the edges of amorphous SiO₂, eV": {"over_valence": 5.55, "under_conduction": 1.92}, "at the fixed atoms of charge 0": {"vertical_level_eV": 3.33, "relaxation_energy_eV": 0.5}, "at the fixed atoms of charge −1": {"vertical_level_eV": 2.14, "relaxation_energy_eV": 0.69}, "eV in a cell of twice the area": 2.86}}, {"charges": "0/−2", "eV": {"HSE06": 2.79, "HISS": 3.21, "TASK": 2.43, "r²SCAN": 2.33}, "against 4H-SiC": {"in the gap": ["HSE06", "HISS", "TASK", "r²SCAN"]}, "in_HSE06": {"both_charges_can_be_the_lowest": true, "note": "The two charges differ in their bonds, so the distortion and any relaxation energy include that rebonding, which may have a barrier.", "from the edges of 4H-SiC, eV": {"over_valence": 2.79, "under_conduction": 0.35}, "from the edges of amorphous SiO₂, eV": {"over_valence": 5.51, "under_conduction": 1.96}, "eV in a cell of twice the area": 2.84}}, {"charges": "−1/−2", "eV": {"HSE06": 2.75, "HISS": 3.18, "TASK": 2.29, "r²SCAN": 2.34}, "against 4H-SiC": {"in the gap": ["HSE06", "HISS", "TASK", "r²SCAN"]}, "in_HSE06": {"both_charges_can_be_the_lowest": false, "note": "The two charges differ in their bonds, so the distortion and any relaxation energy include that rebonding, which may have a barrier.", "from the edges of 4H-SiC, eV": {"over_valence": 2.75, "under_conduction": 0.38}, "from the edges of amorphous SiO₂, eV": {"over_valence": 5.47, "under_conduction": 2.0}, "at the fixed atoms of charge −1": {"vertical_level_eV": 3.58, "relaxation_energy_eV": 0.83}, "at the fixed atoms of charge −2": {"vertical_level_eV": 2.17, "relaxation_energy_eV": 0.58}, "eV in a cell of twice the area": 2.82}}], "U = E(q+1) + E(q−1) − 2E(q), in eV, by q": {"+1": {"HSE06": 0.1, "HISS": 0.12, "TASK": 0.1, "r²SCAN": 0.24}, "0": {"HSE06": 1.25, "HISS": 1.34, "TASK": 1.21, "r²SCAN": 1.02}, "−1": {"HSE06": -0.08, "HISS": -0.08, "TASK": -0.29, "r²SCAN": 0.02}}, "charge_states": [{"charge": "+2", "formation_energy_eV": {"HSE06": 1.64, "HISS": 1.45, "r²SCAN": 2.41}, "in_HSE06": {"net_spin_moment_mu_B": 0, "atoms": [{"atom": "Si81", "bonds_angstrom": {"C66": 1.85, "C69": 1.852, "C96": 1.853}, "bond_angles_degrees": [113.1, 113.1, 113.2], "iao_charge": 0.9, "iao_charge_in_the_clean_stack": 1.07}, {"atom": "Si52", "bonds_angstrom": {"C45": 1.843, "C31": 1.85, "C36": 1.858}, "bond_angles_degrees": [111.3, 111.6, 112.8], "iao_charge": 0.88, "iao_charge_in_the_clean_stack": 1.07}, {"atom": "Si90", "bonds_angstrom": {"C74": 1.843, "C105": 1.845, "C75": 1.845}, "bond_angles_degrees": [113.5, 113.7, 114.0], "iao_charge": 0.94, "iao_charge_in_the_clean_stack": 1.07}, {"atom": "Si76", "bonds_angstrom": {"C91": 1.841, "C61": 1.843, "C62": 1.85}, "bond_angles_degrees": [113.3, 114.0, 114.9], "iao_charge": 0.97, "iao_charge_in_the_clean_stack": 1.07}], "distances_across_the_defect_angstrom": {"Si81–Si52": 3.13, "Si52–Si90": 3.19, "Si52–Si76": 3.23, "Si81–Si90": 3.28, "Si81–Si76": 3.32, "Si90–Si76": 3.34}, "largest_move_of_a_host_atom_angstrom": {"within 5 Å": 0.16, "beyond": 0.05}, "localised_orbitals": [{"eV": 1.87, "spin": "both", "filling": 0.0, "share_on_the_near_atoms": 0.7, "largest_shares": {"Si76": 0.23, "Si52": 0.16, "C91": 0.05, "Si90": 0.04}}, {"eV": 2.01, "spin": "both", "filling": 0.0, "share_on_the_near_atoms": 0.72, "largest_shares": {"Si90": 0.28, "Si76": 0.1, "Si52": 0.05, "Si81": 0.05}}, {"eV": 2.13, "spin": "both", "filling": 0.0, "share_on_the_near_atoms": 0.7, "largest_shares": {"Si81": 0.27, "Si52": 0.11, "Si76": 0.05, "C96": 0.05}}], "included_correction_for_periodic_images_eV": 0.32, "near_atoms_angstrom": {"Si52": [0.01, -0.04, -1.92], "Si81": [1.35, -1.3, 0.61], "Si90": [-1.84, -0.52, 0.63], "Si76": [0.46, 1.89, 0.64], "C31": [0.42, 1.72, -2.35], "C96": [1.25, -1.21, 2.46], "C105": [-1.69, -0.47, 2.47], "C91": [0.41, 1.73, 2.47], "C45": [-1.68, -0.48, -2.49], "C69": [2.97, -0.71, -0.07], "C66": [0.83, -2.95, -0.06], "C74": [-2.13, -2.21, -0.05], "C75": [-2.98, 0.75, -0.06], "C62": [2.15, 2.23, -0.04], "C61": [-0.88, 2.97, -0.03], "C36": [1.28, -1.25, -2.53], "Si116": [1.71, 0.51, 3.11]}}, "change of HSE06's formation energy in a cell of twice the area, eV": -0.03}, {"charge": "+1", "formation_energy_eV": {"HSE06": 3.11, "HISS": 3.24, "r²SCAN": 3.48}, "in_HSE06": {"net_spin_moment_mu_B": 1, "atoms": [{"atom": "Si81", "bonds_angstrom": {"C66": 1.86, "C69": 1.866, "C96": 1.914}, "bond_angles_degrees": [109.0, 109.4, 112.9], "iao_charge": 0.83, "iao_charge_in_the_clean_stack": 1.07}, {"atom": "Si52", "bonds_angstrom": {"C36": 1.864, "C45": 1.881, "C31": 1.888}, "bond_angles_degrees": [105.5, 110.7, 111.9], "iao_charge": 0.79, "iao_charge_in_the_clean_stack": 1.07}, {"atom": "Si90", "bonds_angstrom": {"C75": 1.852, "C105": 1.855, "C74": 1.892}, "bond_angles_degrees": [110.3, 110.4, 114.1], "iao_charge": 0.87, "iao_charge_in_the_clean_stack": 1.07}, {"atom": "Si76", "bonds_angstrom": {"C61": 1.855, "C91": 1.856, "C62": 1.908}, "bond_angles_degrees": [110.0, 111.4, 113.6], "iao_charge": 0.84, "iao_charge_in_the_clean_stack": 1.07}], "distances_across_the_defect_angstrom": {"Si81–Si52": 2.85, "Si90–Si76": 3.1, "Si52–Si90": 3.12, "Si52–Si76": 3.17, "Si81–Si90": 3.19, "Si81–Si76": 3.23}, "largest_move_of_a_host_atom_angstrom": {"within 5 Å": 0.14, "beyond": 0.08}, "hirshfeld_spins": {"Si76": 0.18, "Si52": 0.14, "Si90": 0.12, "Si81": 0.1}, "hyperfine_couplings_MHz": [{"atom": "Si76", "isotope": "Si-29", "isotropic": -145.5, "principal_values": [-196.3, -121.2, -118.9]}, {"atom": "Si52", "isotope": "Si-29", "isotropic": -154.3, "principal_values": [-189.8, -137.8, -135.3]}, {"atom": "Si81", "isotope": "Si-29", "isotropic": -94.5, "principal_values": [-116.9, -84.0, -82.6]}, {"atom": "Si90", "isotope": "Si-29", "isotropic": -75.1, "principal_values": [-105.1, -61.1, -59.2]}], "localised_orbitals": [{"eV": 0.95, "spin": "up", "filling": 1.0, "share_on_the_near_atoms": 0.78, "largest_shares": {"Si76": 0.16, "Si52": 0.13, "Si90": 0.12, "Si81": 0.1}}, {"eV": 2.14, "spin": "down", "filling": 0.0, "share_on_the_near_atoms": 0.75, "largest_shares": {"Si76": 0.14, "Si90": 0.14, "Si52": 0.13, "Si81": 0.09}}, {"eV": 2.39, "spin": "up", "filling": 0.0, "share_on_the_near_atoms": 0.73, "largest_shares": {"Si90": 0.22, "Si76": 0.18, "Si81": 0.05, "C74": 0.05}}, {"eV": 2.62, "spin": "down", "filling": 0.0, "share_on_the_near_atoms": 0.71, "largest_shares": {"Si90": 0.19, "Si76": 0.18, "Si81": 0.06, "C62": 0.05}}], "included_correction_for_periodic_images_eV": 0.08, "near_atoms_angstrom": {"Si52": [0.09, -0.12, -1.84], "Si81": [1.29, -1.26, 0.49], "Si90": [-1.78, -0.42, 0.65], "Si76": [0.35, 1.83, 0.66], "C31": [0.43, 1.67, -2.33], "C96": [1.23, -1.18, 2.4], "C45": [-1.64, -0.49, -2.47], "C74": [-2.1, -2.16, -0.03], "C62": [2.1, 2.2, -0.02], "C105": [-1.72, -0.45, 2.5], "C69": [2.99, -0.72, -0.09], "C66": [0.85, -2.97, -0.08], "C91": [0.39, 1.76, 2.51], "C75": [-3.01, 0.78, -0.05], "C61": [-0.91, 3.01, -0.02], "C36": [1.33, -1.29, -2.58], "Si116": [1.68, 0.52, 3.09]}}, "change of HSE06's formation energy in a cell of twice the area, eV": -0.04, "higher_forms_without_the_electronic_search": {"r²SCAN": [{"eV_higher": 0.08, "net_spin_moment_mu_B": 1}, {"eV_higher": 0.16, "net_spin_moment_mu_B": 1}]}}, {"charge": "0", "formation_energy_eV": {"HSE06": 4.68, "HISS": 5.15, "r²SCAN": 4.78}, "in_HSE06": {"net_spin_moment_mu_B": 0, "atoms": [{"atom": "Si81", "bonds_angstrom": {"C66": 1.869, "C69": 1.875, "C96": 1.984, "Si52": 2.615}, "bond_angles_degrees": [94.9, 95.1, 105.6, 105.7, 112.7, 141.8], "iao_charge": 0.76, "iao_charge_in_the_clean_stack": 1.07}, {"atom": "Si52", "bonds_angstrom": {"C36": 1.868, "C45": 1.922, "C31": 1.923, "Si81": 2.615}, "bond_angles_degrees": [81.9, 100.4, 109.4, 111.1, 123.5, 127.7], "iao_charge": 0.72, "iao_charge_in_the_clean_stack": 1.07}, {"atom": "Si90", "bonds_angstrom": {"C75": 1.865, "C105": 1.874, "C74": 1.977}, "bond_angles_degrees": [104.9, 105.8, 113.7], "iao_charge": 0.75, "iao_charge_in_the_clean_stack": 1.07}, {"atom": "Si76", "bonds_angstrom": {"C61": 1.866, "C91": 1.875, "C62": 1.993}, "bond_angles_degrees": [104.6, 106.8, 113.1], "iao_charge": 0.74, "iao_charge_in_the_clean_stack": 1.07}], "distances_across_the_defect_angstrom": {"Si81–Si52": 2.61, "Si90–Si76": 2.77, "Si52–Si90": 3.06, "Si52–Si76": 3.09, "Si81–Si90": 3.13, "Si81–Si76": 3.16}, "new_bonds_angstrom": {"Si52–Si81": 2.61}, "largest_move_of_a_host_atom_angstrom": {"within 5 Å": 0.26, "beyond": 0.11}, "localised_orbitals": [{"eV": 1.02, "spin": "both", "filling": 1.0, "share_on_the_near_atoms": 0.79, "largest_shares": {"Si76": 0.14, "Si90": 0.13, "Si52": 0.12, "Si81": 0.1}}, {"eV": 3.2, "spin": "both", "filling": 0.0, "share_on_the_near_atoms": 0.67, "largest_shares": {"Si76": 0.17, "Si90": 0.16, "Si81": 0.06, "C62": 0.05}}, {"eV": 3.35, "spin": "both", "filling": 0.0, "share_on_the_near_atoms": 0.55, "largest_shares": {"Si81": 0.15, "Si52": 0.11, "C96": 0.05, "Si90": 0.05}}], "included_correction_for_periodic_images_eV": 0.0, "near_atoms_angstrom": {"Si52": [0.16, -0.18, -1.76], "Si81": [1.27, -1.23, 0.37], "Si90": [-1.7, -0.27, 0.66], "Si76": [0.21, 1.73, 0.66], "C31": [0.43, 1.64, -2.31], "C96": [1.21, -1.16, 2.35], "C74": [-2.07, -2.1, -0.01], "C45": [-1.61, -0.49, -2.44], "C62": [2.04, 2.16, -0.01], "C69": [3.01, -0.74, -0.1], "C105": [-1.75, -0.43, 2.53], "C91": [0.37, 1.78, 2.53], "C66": [0.86, -3.0, -0.09], "C75": [-3.05, 0.81, -0.03], "C61": [-0.94, 3.04, -0.01], "C36": [1.36, -1.33, -2.62], "Si116": [1.66, 0.53, 3.07]}}, "change of HSE06's formation energy in a cell of twice the area, eV": -0.02, "higher_forms_without_the_electronic_search": {"r²SCAN": [{"eV_higher": 0.2, "net_spin_moment_mu_B": 0}, {"eV_higher": 0.34, "net_spin_moment_mu_B": 0}]}}, {"charge": "−1", "formation_energy_eV": {"HSE06": 7.51, "HISS": 8.41, "r²SCAN": 7.1}, "in_HSE06": {"net_spin_moment_mu_B": 1, "atoms": [{"atom": "Si81", "bonds_angstrom": {"C69": 1.935, "C66": 1.94, "C96": 2.027, "Si52": 2.477}, "bond_angles_degrees": [95.4, 96.1, 100.9, 101.6, 105.1, 151.9], "iao_charge": 0.74, "iao_charge_in_the_clean_stack": 1.07}, {"atom": "Si52", "bonds_angstrom": {"C36": 1.876, "C45": 1.929, "C31": 1.932, "Si81": 2.477}, "bond_angles_degrees": [86.8, 101.1, 108.8, 110.1, 121.2, 126.7], "iao_charge": 0.69, "iao_charge_in_the_clean_stack": 1.07}, {"atom": "Si90", "bonds_angstrom": {"C105": 1.89, "C75": 1.905, "C74": 1.946}, "bond_angles_degrees": [105.7, 109.1, 109.6], "iao_charge": 0.61, "iao_charge_in_the_clean_stack": 1.07}, {"atom": "Si76", "bonds_angstrom": {"C91": 1.891, "C61": 1.916, "C62": 1.962}, "bond_angles_degrees": [106.0, 108.3, 109.0], "iao_charge": 0.59, "iao_charge_in_the_clean_stack": 1.07}], "distances_across_the_defect_angstrom": {"Si81–Si52": 2.48, "Si81–Si76": 2.87, "Si81–Si90": 2.88, "Si90–Si76": 2.96, "Si52–Si90": 3.06, "Si52–Si76": 3.09}, "new_bonds_angstrom": {"Si52–Si81": 2.48}, "largest_move_of_a_host_atom_angstrom": {"within 5 Å": 0.34, "beyond": 0.11}, "hirshfeld_spins": {"Si90": 0.2, "Si76": 0.18, "Si81": 0.12, "C62": 0.05}, "hyperfine_couplings_MHz": [{"atom": "Si90", "isotope": "Si-29", "isotropic": -366.2, "principal_values": [-426.4, -338.3, -333.9]}, {"atom": "Si76", "isotope": "Si-29", "isotropic": -312.4, "principal_values": [-362.4, -290.1, -284.6]}, {"atom": "C62", "isotope": "C-13", "isotropic": 45.1, "principal_values": [40.1, 40.3, 54.8]}, {"atom": "C74", "isotope": "C-13", "isotropic": 42.4, "principal_values": [37.7, 37.9, 51.7]}], "localised_orbitals": [{"eV": 1.73, "spin": "up", "filling": 1.0, "share_on_the_near_atoms": 0.79, "largest_shares": {"Si52": 0.15, "Si76": 0.14, "Si90": 0.12, "Si81": 0.1}}, {"eV": 1.92, "spin": "down", "filling": 1.0, "share_on_the_near_atoms": 0.79, "largest_shares": {"Si76": 0.15, "Si52": 0.14, "Si90": 0.13, "Si81": 0.09}}, {"eV": 2.29, "spin": "up", "filling": 1.0, "share_on_the_near_atoms": 0.79, "largest_shares": {"Si90": 0.2, "Si76": 0.18, "Si81": 0.1, "C62": 0.06}}, {"eV": 3.52, "spin": "down", "filling": 0.0, "share_on_the_near_atoms": 0.69, "largest_shares": {"Si90": 0.17, "Si76": 0.15, "Si81": 0.09, "C62": 0.05}}, {"eV": 3.76, "spin": "up", "filling": 0.0, "share_on_the_near_atoms": 0.53, "largest_shares": {"Si81": 0.14, "Si52": 0.07, "Si90": 0.06, "Si76": 0.06}}, {"eV": 3.86, "spin": "down", "filling": 0.0, "share_on_the_near_atoms": 0.35, "largest_shares": {"Si81": 0.09, "Si52": 0.05, "Si90": 0.03, "Si76": 0.03}}], "included_correction_for_periodic_images_eV": 0.07, "near_atoms_angstrom": {"Si81": [1.11, -1.06, 0.35], "Si52": [0.17, -0.19, -1.77], "Si90": [-1.68, -0.43, 0.66], "Si76": [0.38, 1.69, 0.67], "C31": [0.45, 1.64, -2.32], "C96": [1.19, -1.15, 2.37], "C45": [-1.61, -0.51, -2.45], "C69": [2.97, -0.71, -0.1], "C66": [0.84, -2.93, -0.09], "C74": [-2.15, -2.19, -0.02], "C75": [-3.0, 0.76, -0.03], "C62": [2.13, 2.25, -0.02], "C61": [-0.88, 2.98, 0.0], "C105": [-1.76, -0.46, 2.55], "C91": [0.39, 1.8, 2.55], "C36": [1.37, -1.33, -2.65], "Si116": [1.66, 0.53, 3.08]}}, "change of HSE06's formation energy in a cell of twice the area, eV": 0.02}, {"charge": "−2", "formation_energy_eV": {"HSE06": 10.26, "HISS": 11.58, "r²SCAN": 9.44}, "in_HSE06": {"net_spin_moment_mu_B": 0, "atoms": [{"atom": "Si81", "bonds_angstrom": {"C96": 2.112, "C66": 2.135, "C69": 2.15, "Si52": 2.431, "Si90": 2.463, "Si76": 2.488}, "iao_charge": 0.53, "iao_charge_in_the_clean_stack": 1.07}, {"atom": "Si52", "bonds_angstrom": {"C36": 1.879, "C45": 1.923, "C31": 1.927, "Si81": 2.431}, "bond_angles_degrees": [93.2, 104.1, 108.8, 110.2, 117.5, 122.2], "iao_charge": 0.61, "iao_charge_in_the_clean_stack": 1.07}, {"atom": "Si90", "bonds_angstrom": {"C74": 1.903, "C105": 1.905, "C75": 1.963, "Si81": 2.463}, "bond_angles_degrees": [101.1, 101.1, 104.3, 104.7, 113.9, 132.0], "iao_charge": 0.61, "iao_charge_in_the_clean_stack": 1.07}, {"atom": "Si76", "bonds_angstrom": {"C91": 1.91, "C62": 1.916, "C61": 1.964, "Si81": 2.488}, "bond_angles_degrees": [100.7, 101.3, 103.8, 105.3, 113.4, 132.4], "iao_charge": 0.61, "iao_charge_in_the_clean_stack": 1.07}], "distances_across_the_defect_angstrom": {"Si81–Si52": 2.43, "Si81–Si90": 2.46, "Si81–Si76": 2.49, "Si52–Si90": 3.09, "Si52–Si76": 3.11, "Si90–Si76": 3.13}, "new_bonds_angstrom": {"Si52–Si81": 2.43, "Si76–Si81": 2.49, "Si81–Si90": 2.46}, "largest_move_of_a_host_atom_angstrom": {"within 5 Å": 0.65, "beyond": 0.09}, "localised_orbitals": [{"eV": 2.22, "spin": "both", "filling": 1.0, "share_on_the_near_atoms": 0.78, "largest_shares": {"Si52": 0.19, "Si81": 0.12, "Si76": 0.12, "C96": 0.07}}, {"eV": 2.32, "spin": "both", "filling": 1.0, "share_on_the_near_atoms": 0.79, "largest_shares": {"Si90": 0.19, "Si81": 0.13, "Si76": 0.11, "C69": 0.09}}], "included_correction_for_periodic_images_eV": 0.3, "near_atoms_angstrom": {"Si81": [0.82, -0.8, 0.4], "Si52": [0.13, -0.15, -1.83], "Si90": [-1.62, -0.61, 0.67], "Si76": [0.54, 1.65, 0.67], "C31": [0.46, 1.67, -2.37], "C96": [1.19, -1.15, 2.45], "C69": [2.91, -0.68, -0.09], "C66": [0.8, -2.88, -0.08], "C75": [-2.92, 0.69, -0.02], "C61": [-0.82, 2.91, 0.0], "C45": [-1.64, -0.52, -2.5], "C105": [-1.77, -0.48, 2.57], "C91": [0.41, 1.8, 2.57], "C74": [-2.2, -2.27, -0.04], "C62": [2.21, 2.3, -0.03], "C36": [1.35, -1.31, -2.67], "Si116": [1.66, 0.52, 3.1]}}, "change of HSE06's formation energy in a cell of twice the area, eV": 0.08, "higher_forms_without_the_electronic_search": {"r²SCAN": [{"eV_higher": 0.24, "net_spin_moment_mu_B": 0, "new_bonds_angstrom": {"Si52–Si90": 2.45, "Si76–Si90": 2.47, "Si81–Si90": 2.43}}, {"eV_higher": 0.41, "net_spin_moment_mu_B": 0, "new_bonds_angstrom": {"Si52–Si76": 2.48, "Si76–Si81": 2.43, "Si76–Si90": 2.44}}, {"eV_higher": 0.56, "net_spin_moment_mu_B": 0, "new_bonds_angstrom": {"Si52–Si76": 2.42, "Si52–Si81": 2.36, "Si52–Si90": 2.39}, "broken_bonds_angstrom": {"C36–Si52": 2.32}}]}}], "to_add_to_HSE06's_formation_energies_eV": {"with C from 4H-SiC that is in equilibrium with the element Si": -0.55}, "charges_tried_and_not_held": {"r²SCAN": {"+4": "a hole lay in the stack's own filled states, wholly or in part", "+3": "a hole lay in the stack's own filled states, wholly or in part", "−3": "an electron lay in the stack's own empty states, wholly or in part"}}, "agreement_of_the_functionals": {"formation_energies_of_one_sign": "5 of 5"}, "run_times": ["r²SCAN relaxation in our DFT code, 59 runs (279 to 280 atoms): 40 to 803 s each on 16 vCPUs (AMD EPYC, AMD EPYC 9755, Intel Xeon).", "search of the defect's forms with the learned potential PET-MAD, 2 runs (279 atoms): 589 to 671 s each on 16 vCPUs (AMD EPYC).", "r²SCAN single point with a search for lower states in our DFT code, 6 runs (279 to 280 atoms): 90 to 303 s each on 16 vCPUs (AMD EPYC, Intel Xeon, Intel Xeon 6975P-C).", "r²SCAN rough single points on the proposed forms in our DFT code, 4 runs (279 atoms): 73 to 225 s each on 16 vCPUs (Intel Xeon).", "relaxations with a learned potential, and not DFT, 10 runs (279 atoms): 6 to 11 s each on one shared H100.", "HSE06 relaxation in our DFT code, 6 runs (279 to 280 atoms): 202 to 1,165 s each on 16 vCPUs (AMD EPYC, AMD EPYC 9755, Intel Xeon).", "HSE06 single point with a search for lower states in our DFT code (280 atoms): 31 s on one H200.", "HSE06 single point with a search for lower states in our DFT code, 13 runs (279 atoms): 551 to 2,762 s each on 32 vCPUs (AMD EPYC, Intel Xeon).", "HISS single point with a search for lower states in our DFT code, 5 runs (279 atoms): 512 to 1,276 s each on 32 vCPUs (AMD EPYC, Intel Xeon).", "HISS single point with a search for lower states in our DFT code (280 atoms): 70 s on one H200.", "TASK single point with a search for lower states in our DFT code, 6 runs (279 to 280 atoms): 89 to 192 s each on 16 vCPUs (AMD EPYC, Intel Xeon).", "HSE06 relaxation in our DFT code (560 atoms): 70 s on one H200.", "HSE06 relaxation in our DFT code, 5 runs (559 atoms): 33 to 67 s each on one H100."]}